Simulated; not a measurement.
{"formula": "Ca3Ag4In2", "space_group": "C2/m", "property": "relaxed structure and formation energy", "method": {"name": "r²SCAN", "program": "dft", "known_error": "On alloys and other crystals with few anions or none in our tests, it missed measured formation enthalpies by 0.05 eV per atom and volumes by 1.5% on average. Its competing phases and elements may have used any of our builds. Put on one zero, their energies agreed within 0.13 meV per atom in nine of ten, but about one magnetic run in fifty ended in another state."}, "notes": ["A learned potential took the relaxation's first steps, and DFT finished it. No distortion of lower symmetry was looked for, except any that an order of spins or orbitals brings, so the crystal may be unstable against one.", "The hull is built from a list of measured and predicted phases of these elements, in the same method. Most of those were relaxed by a learned potential and then loosely by DFT, which in a few left the potential's cell as it was.", "In our tests the cohesive energies of 22 transition metals missed by 0.4 eV per atom on average, and a compound carries its elements' errors in proportion.", "The states at the Fermi level are averaged over about 0.1 eV.", "A label such as Ca1 counts that element's sites, in the structure's order.", "The formation energy is relative to fcc Ca, fcc Ag and tetragonal In.", "Our list of phases has no other structure of this formula, so none was compared."], "structure": {"cell": {"a": 11.248, "b": 4.789, "c": 9.061, "beta": 115.3}, "sites": [["Ca", "2a", 0, 0, 0], ["Ca", "4i", 0.3558, 0, 0.3098], ["Ag", "4i", 0.0802, 0, 0.4147], ["Ag", "4i", 0.2709, 0, 0.934], ["In", "4i", 0.3488, 0, 0.6802]], "relaxed_in": "r²SCAN", "before_relaxation": {"source": "a calculated one from the Alexandria database", "space_group": "C2/m", "cell": {"a": 11.238, "b": 4.872, "c": 9.119, "beta": 115.7}, "sites": [["Ca", "2a", 0, 0, 0], ["Ca", "4i", 0.352, 0, 0.3124], ["Ag", "4i", 0.0777, 0, 0.4104], ["Ag", "4i", 0.2717, 0, 0.9354], ["In", "4i", 0.3541, 0, 0.6855]]}}, "values": {"formation_energy_eV_per_atom": -0.358, "energy_above_hull_meV_per_atom": 38, "cohesive_energy_eV_per_atom": 2.86, "band_gap_eV": 0.0, "states_at_fermi_level_per_eV_per_atom": 0.49, "unenhanced_sommerfeld_coefficient_mJ_per_K2_per_mol_of_atoms": 1.15, "density_g_per_cm3": 5.88, "volume_Å3_per_atom": 24.52, "magnetic_order": "none", "dimensions_of_bonding": 3, "is_polar": false, "nearest_neighbours_Å": {"Ag–In": 2.77, "Ca–Ag": 3.12}, "neighbours": {"Ca1": "8 Ag (2 at 3.35, 4 at 3.38 and 2 at 3.47 Å), 4 In at 3.58 Å and 2 Ca at 3.78 Å", "Ca2": "8 Ag at 3.12 to 3.61 Å, 4 In (1 at 3.29, 2 at 3.35 and 1 at 3.39 Å) and 2 Ca at 3.58 and 3.78 Å", "Ag1": "3 In (2 at 2.77 and 1 at 2.95 Å), 1 Ag at 2.83 Å and 6 Ca (4 at 3.31, 1 at 3.47 and 1 at 3.61 Å)", "Ag2": "1 In at 2.79 Å, 2 Ag at 2.80 Å and 6 Ca at 3.12 to 3.38 Å", "In": "4 Ag (2 at 2.77, 1 at 2.79 and 1 at 2.95 Å) and 6 Ca at 3.29 to 3.58 Å"}, "shortest_distances_of_other_pairs_Å": {"In–In": 3.89}, "lowest_mixture_of_other_formulas": [{"formula": "CaAgIn", "space_group": "Pnma", "share_of_atoms": 0.667, "formation_energy_eV_per_atom": -0.455, "structure_is_by_analogy": true}, {"formula": "CaAg2", "space_group": "Imma", "share_of_atoms": 0.333, "formation_energy_eV_per_atom": -0.28, "structure_is_from": "the Materials Project"}], "energy_above_that_mixture_meV_per_atom": 38}, "notes_on_the_results": {"notes": ["No lower state came from starting with parallel or opposed spins."]}, "run_times": {"relaxation_and_ground_state": ["The learned potential PET-MAD, first guess at the structure, which DFT may not use (9 atoms): 21 s on 4 vCPUs (AMD EPYC).", "r²SCAN single point, 4 runs (9 atoms): from 16 s (192 k-points, light settings) to 34 s (48 k-points, spin-polarised) on 4 vCPUs (Intel Xeon), summing to 83 s.", "r²SCAN single point, 9 runs: from 6 s (9 atoms, 180 k-points, spin-polarised, light settings) to 20 s (18 atoms, 96 k-points, spin-polarised, light settings) on 16 vCPUs (AMD EPYC), summing to 1.8 min.", "r²SCAN relaxation, 2 runs (9 atoms, 5 steps): 9 s (192 k-points) and 16 s (432 k-points) on 16 vCPUs (AMD EPYC).", "r²SCAN single point with band energies (9 atoms, 192 k-points, bands at 298 k-points): 9 s on 16 vCPUs (AMD EPYC).", "Together these used 44 vCPU-minutes."]}}